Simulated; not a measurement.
{"formula": "MoS2", "space_group": "P6_3/mmc", "property": "point defect", "of": {"defect": "Bi on Mo's site"}, "method": {"name": "DD-RSH-CAM supercell at one k-point, with the atoms relaxed from where r²SCAN+rVV10 left them after a search in PBEsol, and corrected for its size, with r²SCAN+rVV10's changes of energy in a larger supercell of 114 atoms", "program": "VASP 6.6.1, with our DFT code for the band gap and the permittivities, our DFT code for the step to the valence-band top and the gap's change on relaxing, and pydefect 0.10.1 for the correction", "known_error": "This sort of defect wasn't checked systematically, but donors' levels deeper than 0.1 eV were 0.4 eV from measured ones on average, and anion vacancies' 0.2 eV; those tests had no larger supercell and no relaxation in the hybrid. This method failed a later check on impurities of many sorts, though it would have passed without the cases in Ge. It missed 6 of 24 measured levels, and we allowed at most a fifth. With each missed one put at a band edge, it was off by 19% of the gap on average, and a guess of mid-gap by 28%. That leaves out 82 more, which it hadn't settled or hadn't been run for. Of the 17 in hosts other than Ge it missed 3, and was off by 14%, against that guess's 25%. Any check of this hybrid's levels against measurement, here or in the notes, used r²SCAN's step from the supercell's highest filled level to the valence-band top. None was repeated with the hybrid's own step, which is used here. That step is calculated in our DFT code, and is taken to be the same in VASP."}, "notes": ["Charges from +1 to −3 were calculated, in a supercell of 54 atoms whose images lie 9.5 Å apart. There, at one mean-value k-point, away from Γ, VASP relaxed 21 defect structures with PBEsol, and then, with r²SCAN+rVV10, the best at each charge that the defect held. A relaxation stops, often at its first step in the second functional, once it is predicted to gain under 4 meV more in the first or 8 meV in the second, and that gain is counted. One that runs out of steps may have up to 50 meV left. The size correction (after Kumagai and Oba) uses a static permittivity of 5.8 to 14.8 by axis."], "caution": "Some of these results are doubtful; see the notes after them.", "values": {"host_band_gap_eV": 1.34, "stable_charges": [0, -1, -2], "further_charges_may_be_stable": true, "transition_levels": [{"charges": "0/-1", "above_valence_band_eV": 0.31, "below_conduction_band_eV": 1.04}, {"charges": "-1/-2", "above_valence_band_eV": 1.33, "below_conduction_band_eV": 0.02}], "capture_of_a_carrier": {"charge_before": 0, "captures": "electron", "zero_phonon_line_eV": 1.04, "relaxation_energy_eV": 0.03, "mean_phonon_energy_meV": null, "huang_rhys_factor": null, "classical_barrier_to_nonradiative_capture_eV": null, "emission_peak_if_radiative_eV": 1.01, "emission_width_at_300_K_eV": 0.1}}, "structure": {"cell": {"a": 3.173, "c": 12.435}, "sites": [["Mo", "2c", "1/3", "2/3", 0.25], ["S", "4f", "1/3", "2/3", 0.6249]], "relaxed_in": "r²SCAN+rVV10", "starting_structure": "a measured one from the Crystallography Open Database"}, "ground_state": {"method": "r²SCAN+rVV10", "program": "our DFT code", "energy_above_hull_meV_per_atom": 0, "magnetic_order": "none"}, "notes_on_the_results": {"notes": ["VASP then relaxed the perfect cell and five of the defect's structures in DD-RSH-CAM, on the same lattice but without dispersion forces. The perfect cell's atoms moved by up to 0.02 Å, which gained 0.23 eV, and the defect's structures were given the same moves beforehand. The valence-band top is the perfect cell's highest level, moved by DD-RSH-CAM's own step from its k-point to the true top. The gap of 1.34 eV is DD-RSH-CAM's by our DFT code on r²SCAN's structure, less the 0.14 eV by which relaxing narrowed it in the crystal's own cell. The step from the perfect cell's highest filled level to the valence-band top is 0.35 eV, by two DD-RSH-CAM runs in our DFT code: the relaxed perfect supercell at its one k-point, and the crystal's own cell on a k-mesh, with its atoms given that part of the supercell's moves which keeps the crystal's symmetry. Having only one k-point shifts that level, usually downwards through the exact exchange, and counting the step from it cancels that error. DD-RSH-CAM's share of exact exchange falls from 100% at short range to 8% at long range, which is the inverse of the crystal's electronic permittivity, and is half way between at 0.3 Å. Where a band edge is made of d levels whose shell isn't full, DD-RSH-CAM's gap can be far too wide: by 1 to 3 eV in the monoxides from MnO to NiO (Liu et al., 2020, J. Phys.: Condens. Matter 32, 015502). In our tests it is 0.7 eV too wide in TiO₂, whose shell is empty, and in LiCoO₂, whose cobalt has no moment, it is 6.5 eV where HSE06 gives 4.2.", "With r²SCAN+rVV10, VASP also relaxed the states that are stable or nearly so in a larger supercell, of 114 atoms whose images lie 13.8 Å apart, and corrected them likewise. That changed their energies by −0.41 eV at 0, −0.59 eV at −1, −0.52 eV at −2 and −0.30 eV at −3. DD-RSH-CAM wasn't run in that cell, and its energies at those charges are given the same changes. A still larger cell might move a level by up to as much again, either way.", "Not every state passed its checks in the larger supercell: at a charge of +1, a filled level lies too near an empty one there to be sure that it holds its electrons. So that cell gives no settled energy at a charge of +1. Any figure for that charge is only rough, and takes its change from the nearest states that passed, as −0.41 eV at +1.", "At so high a charge as −3, a cell of twice the volume isn't known to be more accurate than the first, so what rests on its change there is less sure.", "As the Fermi level rises through the gap, the defect's charge goes from 0 to −1, then −2. (0/−1) lies 0.31 eV above the valence-band top and 1.04 eV below the conduction-band bottom. (−1/−2) lies 1.33 eV above the valence-band top and 0.02 eV below the conduction-band bottom. It isn't known whether the defect can turn positive.", "At a charge of 0, with one unpaired electron and 77% of the atoms' spin on four Mo, it has 6 S at 2.58 to 2.64 Å, where Mo had 6 S at 2.39 Å. At a charge of −1, it has 6 S at 2.60 to 2.64 Å and 1 Mo at 3.17 Å, where Mo had 6 S at 2.39 Å and 1 Mo at 3.17 Å. At a charge of −2, with one unpaired electron and 65% of the atoms' spin on three Mo and four S, it has 6 S at 2.63 to 2.65 Å, where Mo had 6 S at 2.39 Å.", "The defect's own relaxation in DD-RSH-CAM gained 0.01 eV at +1, 0.01 eV at 0, 0.01 eV at −1, 0.01 eV at −2 and 0.01 eV at −3.", "At a charge of 0 the defect can capture an electron from the conduction-band bottom, which frees 1.04 eV. The atoms then move, by 0.7 amu^½ Å in mass-weighted distance, and give 0.03 eV to phonons, so the emission peaks at 1.01 eV. They relax too little within the cell for the phonons' energy to be told from noise, but by a classical estimate the band is 0.10 eV wide at half its height at 300 K. As it came, that energy is 35 meV, for a Huang–Rhys factor of 0.9, which is only for information. The two states' parabolas cross 8.0 eV up, which is the classical barrier to capture without light. Any error in DD-RSH-CAM's gap passes into these energies. With so little relaxation the barrier can't be told from noise either. This hybrid's light wasn't checked against measurement.", "Spin–orbit coupling is left out, and could move a level in the 6p shell of Bi by half an eV or more, though hardly one in its 6s shell. That near the conduction-band bottom, and at so high a charge, (−1/−2) may not lie in the gap at all, given the error of the correction for the cell's size.", "At a charge of −1 the larger supercell changed the energy by far more than is usual, so the two cells may have relaxed to different structures, and the energies and levels there are less sure. Only the nearest neighbours are listed, so longer bonds may be left out.", "In r²SCAN another spin lay about as low at a charge of −1. The hybrid wasn't run with that spin, so such a charge may be more stable than it seems here.", "The remaining notes are on the crystal's structure and ground state.", "At its size, the gap in r²SCAN+rVV10 is typically 20 to 40% too narrow, by our tests, and can be under half the real one."]}, "run_times": {"this_property": ["Our DFT code, r²SCAN DFPT permittivity and Born charges with their ground state (6 atoms, 243 k-points, further k-points of its own for the field's response): 32 s on 4 vCPUs (Intel Xeon).", "Our DFT code, RPA@r²SCAN dielectric matrix at one q-point with its ground state (6 atoms, 9 k-points, 973 empty bands, 150 eV screening cutoff): 5 s on 16 vCPUs (AMD EPYC).", "Our DFT code, DD-RSH-CAM single point (6 atoms, 243 k-points): 16 s on 16 vCPUs (AMD EPYC).", "Our DFT code, DD-RSH-CAM's screened stand-in single point with band energies (6 atoms, 243 k-points, bands at 4 k-points): 43 s on 16 vCPUs (AMD EPYC).", "Our DFT code, r²SCAN single point, 2 runs (6 atoms): 4 s (98 k-points) and 9 s (432 k-points) on 4 vCPUs (Intel Xeon).", "Our DFT code, r²SCAN single point with band energies, 4 runs (6 atoms): from 7 s (98 k-points, bands at 8 k-points) to 11 s (98 k-points, bands at 79 k-points) on 4 vCPUs (Intel Xeon), summing to 34 s.", "Our DFT code, HSE06 single point with band energies (6 atoms, 243 k-points, bands at 4 k-points): 47 s on 16 vCPUs (Intel Xeon).", "Our DFT code, r²SCAN DFPT Γ-point phonons, permittivity and Born charges with their ground state (6 atoms, 243 k-points, further k-points of its own for the field's response): 12 s on 16 vCPUs (Intel Xeon).", "pydefect, finite-size charge corrections, 33 runs: 2 to 3 s each on 4 vCPUs (AMD EPYC), summing to 81 s.", "Our DFT code, DD-RSH-CAM single point of the perfect supercell for the step to the valence-band top (54 atoms, 1 k-point): 13 s on 16 vCPUs (Intel Xeon).", "Our DFT code, DD-RSH-CAM single point with band edges, on the relaxed atoms, for the step to the valence-band top (6 atoms, 162 k-points): 13 s on 16 vCPUs (Intel Xeon).", "Our DFT code, DD-RSH-CAM single point with band edges for the step to the valence-band top (6 atoms, 162 k-points): 17 s on 16 vCPUs (Intel Xeon).", "Its runs, timed or not, include those on the perfect crystal, and the semilocal search for the defect's structures."]}}